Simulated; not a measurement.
{"formula": "Ba3Al2N4", "space_group": "C2/c", "property": "relaxed structure and formation energy", "method": {"name": "r²SCAN", "program": "dft", "known_error": "On compounds other than oxides and halides in our tests, it missed measured formation enthalpies by 0.06 eV per atom and volumes by 1.6% on average. Its competing phases and elements may have used any of our builds. Put on one zero, their energies agreed within 0.13 meV per atom in nine of ten, but about one magnetic run in fifty ended in another state."}, "notes": ["The hull is built from a list of measured and predicted phases of these elements, in the same method. Most of those were relaxed by a learned potential and then loosely by DFT, which in a few left the potential's cell as it was.", "A label such as Ba1 counts that element's sites, in the structure's order.", "The formation energy is relative to bcc Ba, fcc Al and N₂ molecules.", "The gap in r²SCAN is typically 20 to 30% too narrow, by our tests."], "caution": "Some of these results are doubtful; see the notes after them.", "structure": {"cell": {"a": 11.891, "b": 8.98, "c": 5.905, "beta": 93.45}, "sites": [["Ba", "4e", 0, 0.1007, 0.25], ["Ba", "8f", 0.1244, 0.3622, 0.5726], ["Al", "8f", 0.2138, 0.1181, 0.9362], ["N", "8f", 0.1352, 0.2977, 0.0196], ["N", "8f", 0.1871, 0.0514, 0.629]], "relaxed_in": "r²SCAN", "before_relaxation": {"source": "a guess, made by putting other elements into a known structure and scaling its cell", "space_group": "C2/c", "cell": {"a": 11.702, "b": 9.114, "c": 6.087, "beta": 92.1}, "sites": [["Ba", "4e", 0, 0.1013, 0.25], ["Ba", "8f", 0.1157, 0.3625, 0.5441], ["Al", "8f", 0.2045, 0.1189, 0.9123], ["N", "8f", 0.1225, 0.3198, 0.0219], ["N", "8f", 0.1627, 0.0725, 0.5822]]}}, "values": {"formation_energy_eV_per_atom": -1.031, "energy_above_hull_meV_per_atom": 91, "cohesive_energy_eV_per_atom": 4.64, "band_gap_eV": 1.64, "gap_is_direct": false, "least_direct_gap_eV": 1.77, "density_g_per_cm3": 5.51, "volume_Å3_per_atom": 17.48, "magnetic_order": "none", "dimensions_of_bonding": 3, "is_polar": false, "nearest_neighbours_Å": {"Al–N": 1.92, "Ba–N": 2.7}, "neighbours": {"Ba1": "6 N (2 at 2.74, 2 at 2.80 and 2 at 3.09 Å)", "Ba2": "7 N at 2.70 to 3.33 Å, 2 Al at 3.00 and 3.20 Å and 1 Ba at 3.32 Å [1 more N at 3.90 Å]", "Al": "4 N (1 at 1.92, 2 at 1.94 and 1 at 1.95 Å) and 1 Al at 2.62 Å [AlN₄ tetrahedron, angles 96 to 116°]", "N1": "2 Al at 1.94 and 1.95 Å (84° apart) and 5 Ba at 2.70 to 3.33 Å", "N2": "2 Al at 1.92 and 1.94 Å (141° apart) and 5 Ba at 2.71 to 3.25 Å"}, "lowest_mixture_of_other_formulas": [{"formula": "Ba12N7", "space_group": "P2/m", "share_of_atoms": 0.497, "formation_energy_eV_per_atom": -0.624, "structure_is_from": "our own calculations"}, {"formula": "AlN", "space_group": "P6_3mc", "share_of_atoms": 0.444, "formation_energy_eV_per_atom": -1.631, "structure_is_from": "the Materials Project"}, {"formula": "BaN2", "space_group": "C2/c", "share_of_atoms": 0.059, "formation_energy_eV_per_atom": -0.68, "structure_is_from": "the Materials Project"}], "energy_above_that_mixture_meV_per_atom": 43}, "measured": ["Measured on Ba3Al2N4 (orthorhombic, Pnna): density 5.457 g/cm³ (single crystal, calculated from lattice parameters)."], "notes_on_the_results": {"notes": ["DFT reaches this structure both by itself and after a learned potential has taken the relaxation's first steps. No distortion of lower symmetry was looked for, except any that an order of spins or orbitals brings, so the crystal may be unstable against one.", "The crystal's relaxation moved far from the starting structure.", "Through its 6 N, Ba1 shares faces with 2 Ba, edges with 4 Ba and 4 Al, and corners with 10 Ba (Ba–N–Ba 108 to 164°) and 4 Al. Through its 7 N, Ba2 shares faces with 3 Ba and 1 Al, edges with 5 Ba and 3 Al, and corners with 9 Ba and 5 Al. Through its 4 N, Al shares a face with 1 Ba, edges with 5 Ba and 1 Al, and corners with 7 Ba and 2 Al (Al–N–Al 141°).", "The crystal lies 91 meV per atom above another structure of this formula, one from the Materials Project in space group Pnna. That structure has a formation energy of −1.123 eV per atom and 17.7 Å³ per atom, and is listed with 36 atoms in its primitive cell. On its own mesh of k-points, that structure's gap is 2.0 eV in r²SCAN. The Materials Project or the COD lists a sample in that space group.", "The relaxed crystal is itself among the listed phases, one built by analogy with a form of Ca₃Al₂N₄.", "No moments survive from a start with parallel spins.", "The band gap is indirect, from a point near k = (0.33, 0, 0.41) to Γ. The least direct gap lies at Γ. Here k is in the reciprocal axes of the conventional cell."]}, "run_times": {"relaxation_and_ground_state": ["The learned potential PET-MAD, first guess at the structure, which DFT may not use (18 atoms): 17 s on 4 vCPUs (AMD EPYC).", "r²SCAN single point, 2 runs (18 atoms, 30 k-points, spin-polarised): 14 to 21 s each on 4 vCPUs (AMD EPYC).", "r²SCAN single point (18 atoms, 147 k-points): 10 s on 16 vCPUs (AMD EPYC).", "r²SCAN relaxation, 2 runs (18 atoms, 6 steps): 7 s (30 k-points) and 7 s (24 k-points) on 16 vCPUs (AMD EPYC).", "r²SCAN single point with band energies, 3 runs (18 atoms, 30 k-points): from 8 s (bands at 38 k-points) to 10 s (bands at 51 k-points) on 16 vCPUs (AMD EPYC), summing to 28 s.", "Together these used 17 vCPU-minutes."]}}